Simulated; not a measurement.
{"formula": "Ca2PtSi2", "space_group": "P4/mbm", "property": "optical response and colour of a metal", "method": {"name": "r²SCAN", "program": "dft", "known_error": "In our tests on 21 metals, its reflectance near 633 nm missed the measured one by 4 percentage points in the median, but by 19 to 28 in copper, TiN and AuAl₂, and in an earlier test by 38 in VN."}, "notes": ["The spectrum is that of independent particles, without local fields or spin–orbit coupling. The free electrons' damping isn't calculated, but taken as 0.1 eV. The transitions between bands are smeared by 0.1 eV, and their lifetimes, which would smooth peaks and dips, are left out.", "A reflectance is a flat surface's at normal incidence, and the colour is that of its mirror reflection in daylight. They and ε are means over polarisations. The film is free-standing and has that mean ε, and the sunlight is AM1.5G. The sphere is far smaller than the wavelength, and a value for a range is a mean over photon energy. The dip is the lowest clear local minimum from 390 to 750 nm, and its place is only rough.", "The lowest plasmon is taken as the first energy at which ε₁ rises through zero with an ε₂ under 2, or under 5 if that zero is sharp. The strongest peak of energy loss can lie far higher. Over 8 eV ε₁ often grazes zero, so the plasmon can be many eV wide, and another zero could have counted. Its energy hasn't been tested against measurement."], "caution": "The crystal's structure or ground state is in some doubt; see the notes after the results.", "structure": {"cell": {"a": 6.508, "c": 4.671}, "sites": [["Ca", "4g", 0.173, 0.673, 0], ["Pt", "2b", 0, 0, 0.5], ["Si", "4h", 0.3662, 0.8662, 0.5]], "relaxed_in": "r²SCAN", "starting_structure": "a calculated one from the Alexandria database"}, "values": {"unscreened_plasma_energy_of_free_electrons_eV": 2.71, "least_unscreened_plasma_energy_over_polarisations_eV": 1.79, "polarisation_of_plasmon_and_onset": "across c", "lowest_plasmon_eV": 14.77, "interband_onset_eV": null, "reflectance_percent": {"450 nm": 43, "550 nm": 40, "633 nm": 40, "650 nm": 39}, "permittivity_at_633_nm": {"ε1": 7.4, "ε2": 12}, "dip_in_reflectance": {"wavelength_nm": 650, "reflectance_percent": 39}, "interband_ε2": {"0.5 eV": 11, "0.75 eV": 12, "1 eV": 13, "1.25 eV": 15, "1.5 eV": 16, "2 eV": 12, "3 eV": 15, "5 eV": 7.4}, "colour_CIELAB": {"L*": 69, "a*": 1, "b*": -3, "C*": 4}, "sunlight_absorbed_by_an_opaque_piece_percent": 57, "daylight_through_a_10_nm_film_percent": 34, "width_of_hyperbolic_range_eV": 0.0, "absorption_of_a_small_sphere_in_water_um2_per_um3": {"400 to 700 nm": 11, "700 to 1350 nm": 4.8}, "mean_interband_ε2_from_800_to_2500_nm": 14}, "ground_state": {"method": "r²SCAN", "program": "dft", "energy_above_hull_meV_per_atom": 81, "magnetic_order": "none"}, "notes_on_the_results": {"notes": ["The free electrons' plasma energy is 2.71 eV (3.1 across c and 1.8 along c). The plasmon is given for light polarised across c, where the crystal conducts best. That polarisation's ε₁ first rises through zero at 0.61 eV, but with an ε₂ of 18 that is too damped to count as a plasmon. The lowest zero that is sharp, or has little loss, is the plasmon at 14.77 eV.", "Up to 8 eV, the mean ε₂ of the transitions between bands has local peaks of 17 at 1.4 eV and 19 at 3.2 eV. For light polarised across c, the ε₂ of the transitions between bands is already over 1 at 0.3 eV, the lowest energy that is looked at, so no onset is given. A clear window, in which it stays under 1 just above the plasmon, is looked for only where the plasmon lies under 5 eV.", "At 633 nm, by axis, ε is 6.9 + 15i across c and 8.6 + 6.6i along c. Depending on the polarisation, it reflects 44% across c and 31% along c, a contrast of 13 points.", "Between 0.5 and 5 eV, a small sphere of it in water absorbs with its most prominent peak at 4.00 eV, where its cross-section for each volume is 43 μm² per μm³ and ε is −1.0 + 8.5i for the polarisation that absorbs most. By 5 eV that cross-section has risen further, to 55. The sphere's plasmon needs ε₁ near −3.5 and a small ε₂.", "From 4.37 eV to 5.82 eV, ε₁ is negative for one polarisation and positive for another, and that is the widest of several such stretches. But to count as hyperbolic it has to be larger in size than ε₂ in both, and no such range is 0.05 eV wide. Within that stretch it comes nearest at 5.04 eV, where ε is −2.0 + 7.0i across c and 7.6 + 8.4i along c.", "The remaining notes are on the crystal's structure and ground state.", "Another structure of this formula, one from OQMD in space group C2/m, lies 47 meV per atom below the crystal."]}, "run_times": {"this_property": ["r²SCAN single point with independent-particle optics (10 atoms, 300 k-points, 150-point k-mesh for the optics, 136 bands, k·p interpolation between the k-points): 1.8 min on 4 vCPUs (Intel Xeon)."]}}